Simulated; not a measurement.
{"material": "P4/mmm FePt(001) on Fm-3m TiC(100)", "family": "joints between two conductors", "design": {"substrate": "TiC", "film": "FePt", "fit": 1}, "method": "One abrupt interface between two stoichiometric slabs in vacuum, at 0 K, with the film strained to the substrate. Indices are on the axes of each space group's standard setting. Each crystal was relaxed beforehand in r²SCAN+rVV10 in VASP. The learned potential PET-MAD ranked its faces and endings, and with D3 chose the arrangement, and but for magnetic metals and some other magnets set the film's thinning and inner displacements and each slab's far face, which DFT holds as they are. r²SCAN+rVV10 in our DFT code (PAW, 480 eV, dipole correction) relaxed up to 6 Å on each side of the interface, and the same atoms of each slab alone, for up to three pairs of endings. The values are those of the pair with the highest work of separation less the cost of its two cuts, which is the potential's less what the bare slabs gain in DFT.", "check_against_measurements": {"summary": "The works were compared with published values for 30 pairs. The 6 pairs of solid elements, whose values rest on estimated surface energies, were 0.27 J/m² off (root mean square), but the 24 of a metal on a carbide, nitride or boride, mostly measured as liquid drops and then raised by 28% (the median by which the solid metals' calculated surface energies exceed their liquids' measured surface tensions), were 1.3 J/m² too high on average, and their differences hardly beat predicting none (1.15 against 1.26 J/m²). The work functions of 41 faces, nearly all of elements, were 0.31 eV off, and 0.11 eV too low on average. Works between other compounds, and the distance, are unchecked. About a fifth of the library was added after this comparison: most of its magnets, ordered alloys and semimetals, every crystal of over 24 atoms, and those with Pr, Nd or a noble gas.", "properties": {"work of separation": {"bar": "missed, with an error in a change of 1.18 J/m², against a bar of 0.45 and 1.44 for predicting no change", "least_change_taken_as_resolved": "1.45 J/m²"}, "contact potential": {"bar": "missed, with an error in a change of 0.41 eV, against a bar of 0.30 and 0.82 for predicting no change", "least_change_taken_as_resolved": "0.45 eV"}}}, "warnings": ["Nothing tests how far the two crystals would react in time, or whether this interface could be grown. Other faces, endings or oxygen contents can give very different values."], "substrate": {"formula": "TiC", "space_group": "Fm-3m", "lattice_lengths_A": [4.326, 4.326, 4.326], "face": "(100)", "cells_in_the_ending": 1, "outer_planes_before_relaxing": "TiC, TiC at 2.2 Å", "on_the_relaxed_bare_face": "each element's outermost atom lies at a depth of 0.0 Å for C and 0.1 Å for Ti", "bare_work_function_eV": 4.61}, "film": {"formula": "FePt", "space_group": "P4/mmm", "lattice_lengths_A": [2.727, 2.727, 3.709], "face": "(001)", "cells_in_the_ending": 1, "outer_planes_before_relaxing": "Fe, Pt at 1.9 Å", "on_the_relaxed_bare_face": "each element's outermost atom lies at a depth of 0.0 Å for Fe and 1.8 Å for Pt", "note": "The lattice lengths are the unstrained crystal's, and the bare levels the strained film's.", "bare_work_function_eV": 4.52}, "fit": "5 cells of FePt(001) on 4 of TiC(100), with [2-10] along [011], in 37.4 Å² and 88 atoms; the film is strained by +0.3% and +0.3% in the plane and −0.4% along its normal", "values": {"work_of_separation_J_per_m2": 3.52, "shortest_distance_across_A": 2.0, "contact_potential_eV": -0.09}, "standard_errors": {}, "definitions": {"work_of_separation_J_per_m2": "The energy to part the interface into two relaxed slabs, with the film still strained.", "shortest_distance_across_A": "The shortest distance between an atom of the substrate and one of the film.", "contact_potential_eV": "The film's work function less the substrate's, on the bare faces that join."}, "search": ["the learned potential PET-MAD, with D3's dispersion, relaxed 32 placings of 2 pairs of endings, and has a work of separation of 5.79 J/m² for this one", "TiC ends, before relaxing and in one cell of its face, in TiC, TiC at 2.2 Å", "FePt ends, before relaxing and in one cell of its face, in Fe, Pt at 1.9 Å", "the potential has no spin, and was given Cr in place of Fe", "in the search, ferromagnetic FePt kept its bulk's structure throughout"], "other_endings": [], "bonding": "shortest distance across 2.00 Å (Fe–C, the film's atom first); contacts within 1.17 times their covalent radii and 0.7 Å of both atoms' shortest: Fe–C 24.0 per nm² at 2.00–2.41 Å, Fe–Ti 21.4 per nm² at 2.48–2.82 Å", "structure": {"cell_A": [[6.118, 0.0, 0.0], [0.0, 6.118, 0.0], [0.0, 0.0, 40.32]], "symbols": "Ti C Ti C Ti C Ti C Ti C Ti C Ti C Ti C Ti C Ti C Ti C Ti C Ti C Ti C Ti C Ti C Ti C Ti C Ti C Ti C Ti C Ti C Ti C Ti C Pt Fe Pt Fe Pt Fe Pt Fe Pt Fe Pt Fe Pt Fe Pt Fe Pt Fe Pt Fe Pt Fe Pt Fe Pt Fe Pt Fe Pt Fe Pt Fe Pt Fe Pt Fe Pt Fe Pt Fe", "substrate_atoms": 48, "positions_from_the_learned_potential_A": [[1.53, 1.53, 7.41], [6.12, 0.0, 7.31], [6.12, 0.0, 9.5], [1.53, 1.53, 9.48], [1.53, 1.53, 11.64], [6.12, 6.12, 11.63], [6.11, 0.01, 13.79], [1.53, 1.53, 13.82], [1.53, 1.53, 15.93], [0.01, 6.11, 15.97], [0.05, 0.1, 18.03], [1.53, 1.53, 18.45], [1.53, 4.59, 7.41], [6.12, 3.06, 7.31], [6.12, 3.06, 9.5], [1.53, 4.59, 9.48], [1.53, 4.59, 11.64], [6.12, 3.06, 11.63], [6.11, 3.05, 13.79], [1.53, 4.59, 13.81], [1.53, 4.59, 15.86], [0.01, 3.07, 15.97], [6.02, 3.1, 18.03], [1.53, 4.59, 18.97], [4.59, 1.53, 7.41], [3.06, 0.0, 7.31], [3.06, 0.0, 9.5], [4.59, 1.53, 9.48], [4.59, 1.53, 11.64], [3.06, 6.12, 11.63], [3.07, 0.01, 13.79], [4.59, 1.53, 13.81], [4.59, 1.53, 15.95], [3.05, 6.1, 15.97], [3.16, 6.08, 18.03], [4.59, 1.53, 18.16], [4.59, 4.59, 7.41], [3.06, 3.06, 7.31], [3.06, 3.06, 9.5], [4.59, 4.59, 9.48], [4.59, 4.59, 11.64], [3.06, 3.06, 11.63], [3.06, 3.06, 13.79], [4.59, 4.59, 13.82], [4.59, 4.59, 15.94], [3.04, 3.07, 15.97], [3.02, 2.96, 18.03], [4.59, 4.59, 18.44], [2.76, 2.14, 33.01], [3.37, 3.98, 31.16], [2.76, 2.14, 29.32], [3.37, 3.98, 27.47], [2.76, 2.14, 25.62], [3.37, 3.98, 23.77], [2.76, 2.14, 21.92], [3.37, 3.98, 20.08], [3.98, 5.81, 33.01], [4.59, 1.53, 31.16], [3.98, 5.81, 29.32], [4.59, 1.53, 27.47], [3.98, 5.81, 25.62], [4.59, 1.53, 23.77], [3.98, 5.81, 21.92], [4.59, 1.53, 20.08], [0.31, 0.92, 33.01], [0.92, 2.75, 31.16], [0.31, 0.92, 29.32], [0.92, 2.75, 27.47], [0.31, 0.92, 25.62], [0.92, 2.75, 23.77], [0.31, 0.92, 21.92], [0.92, 2.75, 20.08], [1.54, 4.59, 33.01], [2.15, 0.31, 31.16], [1.54, 4.59, 29.32], [2.15, 0.31, 27.47], [1.54, 4.59, 25.62], [2.15, 0.31, 23.77], [1.54, 4.59, 21.92], [2.15, 0.31, 20.08], [5.21, 3.37, 33.01], [5.82, 5.2, 31.16], [5.21, 3.37, 29.32], [5.82, 5.2, 27.47], [5.21, 3.37, 25.62], [5.82, 5.2, 23.77], [5.21, 3.37, 21.92], [5.82, 5.2, 20.08]], "relaxed_positions_A": [[1.53, 1.53, 7.41], [6.12, 0.0, 7.31], [6.12, 0.0, 9.5], [1.53, 1.53, 9.48], [1.53, 1.53, 11.64], [6.12, 6.12, 11.63], [6.11, 0.0, 13.79], [1.53, 1.53, 13.82], [1.53, 1.53, 15.92], [0.01, 6.11, 15.98], [0.01, 0.06, 18.04], [1.53, 1.53, 18.35], [1.53, 4.59, 7.41], [6.12, 3.06, 7.31], [6.12, 3.06, 9.5], [1.53, 4.59, 9.48], [1.53, 4.59, 11.64], [6.12, 3.06, 11.63], [6.11, 3.05, 13.79], [1.53, 4.59, 13.82], [1.53, 4.59, 15.88], [0.0, 3.07, 15.98], [6.05, 3.07, 18.04], [1.53, 4.59, 18.64], [4.59, 1.53, 7.41], [3.06, 0.0, 7.31], [3.06, 0.0, 9.5], [4.59, 1.53, 9.48], [4.59, 1.53, 11.64], [3.06, 6.12, 11.63], [3.06, 0.0, 13.79], [4.59, 1.53, 13.81], [4.59, 1.53, 15.93], [3.05, 6.1, 15.98], [3.12, 6.11, 18.04], [4.59, 1.53, 18.14], [4.59, 4.59, 7.41], [3.06, 3.06, 7.31], [3.06, 3.06, 9.5], [4.59, 4.59, 9.48], [4.59, 4.59, 11.64], [3.06, 3.06, 11.63], [3.06, 3.06, 13.79], [4.59, 4.59, 13.82], [4.59, 4.59, 15.92], [3.04, 3.06, 15.98], [3.05, 3.0, 18.04], [4.59, 4.59, 18.35], [2.75, 2.14, 33.1], [3.36, 3.98, 31.25], [2.75, 2.14, 29.4], [3.36, 3.98, 27.55], [2.75, 2.14, 25.71], [3.38, 3.97, 23.86], [2.78, 2.14, 22.01], [3.37, 4.25, 20.15], [3.97, 5.81, 33.1], [4.59, 1.53, 31.25], [3.97, 5.81, 29.4], [4.59, 1.53, 27.55], [3.97, 5.81, 25.71], [4.59, 1.53, 23.89], [3.97, 5.84, 22.02], [4.59, 1.53, 20.14], [0.3, 0.92, 33.1], [0.92, 2.75, 31.25], [0.3, 0.92, 29.4], [0.92, 2.75, 27.55], [0.3, 0.92, 25.71], [0.91, 2.74, 23.86], [0.28, 0.92, 22.02], [1.19, 2.74, 20.15], [1.53, 4.59, 33.1], [2.14, 0.31, 31.25], [1.53, 4.59, 29.4], [2.14, 0.31, 27.55], [1.53, 4.59, 25.71], [2.15, 0.33, 23.86], [1.53, 4.59, 22.07], [1.86, 0.32, 20.15], [5.2, 3.37, 33.1], [5.81, 5.2, 31.25], [5.2, 3.37, 29.4], [5.81, 5.2, 27.55], [5.2, 3.37, 25.71], [5.79, 5.21, 23.86], [5.2, 3.34, 22.02], [5.8, 4.93, 20.15]], "largest_force_eV_per_A": 0.067}, "run_times": ["structure search with the learned potential PET-MAD and D3 (88 atoms): 111 s on 16 vCPUs (AMD EPYC).", "r²SCAN+rVV10 relaxation of a slab in our DFT code, 3 runs (40 to 88 atoms): 59 to 1,340 s each on 16 vCPUs (AMD EPYC).", "r²SCAN+rVV10 single point of a slab in our DFT code, 3 runs (40 to 88 atoms): 35 to 494 s each on 16 vCPUs (AMD EPYC)."]}